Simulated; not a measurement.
{"formula": "CaMg2Ga4", "space_group": "C2/c", "property": "Bader charges", "method": {"name": "r²SCAN, with Bader's analysis of the density", "program": "our DFT code", "known_error": "In our tests on over 100 crystals, our DFT code's and VASP's mean charges of an element differed by 0.01 e in the median, and by about 0.3 e at most, in perchlorates, where our DFT code's match a calculation with all the electrons."}, "notes": ["A Bader charge is not an oxidation state: in a salt it's usually smaller, and in an alloy it also counts how the atoms share the space.", "Our own script averages the atoms' charges, and gives any maximum of the density on a bond between two like atoms of a non-metal or metalloid to those atoms.", "Electrons between the atoms, as in an electride, count as an atom's unless the density has a maximum there."], "values": {"mean_charges_e": {"Ca": 1.39, "Mg": 1.48, "Ga": -1.09}, "mean_basin_volumes_Å3": {"Ca": 14.8, "Mg": 7.7, "Ga": 28.8}}, "structure": {"cell": {"a": 16.402, "b": 5.98, "c": 6.04, "beta": 101.01}, "sites": [["Ca", "4e", 0, 0.2441, 0.25], ["Mg", "8f", 0.1944, 0.483, 0.5881], ["Ga", "8f", 0.0769, 0.264, 0.7894], ["Ga", "8f", 0.1586, 0.0066, 0.0863]], "relaxed_in": "r²SCAN", "starting_structure": "a calculated one from the Alexandria database"}, "ground_state": {"method": "r²SCAN", "program": "our DFT code", "energy_above_hull_meV_per_atom": 38, "magnetic_order": "none"}, "run_times": {"this_property": ["Our DFT code, r²SCAN single point with Bader charges (14 atoms, 336 k-points): 21 s on 16 vCPUs (AMD EPYC)."]}}